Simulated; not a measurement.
{"fragment": "H", "formula": "H", "covered_by": "chd*, 3 in the cell, or 1.8 a nm²", "abbreviations": {"chd": "1,3-cyclohexadiene, C6H8"}, "face": "Ru(10-15)", "about": "Part of a network of reactions for the thermal atomic layer deposition of Ru on itself. The slab was cut from the crystal at rev-vdW-DF2's lattice (a = 2.711, c = 4.276 Å), and is 7.2 Å thick, with its lowest 50% of atoms held. It has narrow (0001) terraces, between steps of both close-packed sorts. In rev-vdW-DF2's tests of this slab with Cl, CO and an adatom, a finer k-mesh than the energies' moved an energy of adsorption by up to 0.01 eV (0.6%), a wider cell (where the site was the same) by 0.01 eV (0.6%), and more held layers by 0.13 eV (7.0%), where the percentages are of those energies' mean size.", "method": "Plane-wave PAW DFT in our DFT code. rev-vdW-DF2 made the structures and vibrations, from starts that learned potentials proposed, and r²SCAN+rVV10, optB88-vdW and RPBE are single points on those structures. optB88-vdW is close kin to rev-vdW-DF2, so their agreement shows little. RPBE has no dispersion, so it binds large fragments too weakly, to the slab and to each other. A star marks what is adsorbed. Energies are electronic, with no zero-point energy unless they say so. PET-MAD ran with D3 dispersion. The slab is Ru100, with its lowest 50 atoms held, in a cell of 1.69 nm² by 25 Å, with a dipole correction. Its k-mesh is 2×2 shifted for structures and 2×2 shifted for energies, which are extrapolated from a Gaussian smearing of 0.2 eV. Each energy had a search for lower electronic states. rev-vdW-DF2's also tested for a magnet, and the other methods have spin only where it found one. In a bond or a structure the slab's atoms are marked (s) and the layer's (l), and z is from the slab's highest atom under the layer alone. Atoms count as bonded within 1.22 times the sum of their covalent radii plus 0.1 Å, and hollows of different stacking aren't told apart. Wavenumbers are with the slab held still, so by the reduced mass the stretch of a bond to one of its atoms is too low, by up to about half where that atom is much the lighter. The layer is held still too, so the stretch of a heavy atom's bond to one of its light atoms can be several times too low. The layer's copies are spectators, and whatever the equation names is added to them. Every structure has that same count, which stay whole on the slab but are arranged anew, and its energy is taken against the layer alone, as its own search arranged it, which needn't be the lowest way. What is added can squeeze the spectators into the rest of a small cell, which can cost more than on a wide face at this coverage. Only a metal atom that is added, bare or in a complex, may bond to spectators, and not if one of its ligands is their like. Any other bond to one counts as another species, and so as another step. Whether such a layer would form, or last at a process's temperature, isn't tested here.", "the_layer_alone_in_rev-vdW-DF2": {"copies_by_their_bonds": {"C to 1 Ru (×4)": 2, "C to 1 Ru (×4); H to 1 Ru": 1}}, "known_errors": ["Against 9 binding energies of H, O and small molecules on Ru, Rh and Ir, derived from measurements, the mean absolute error was 0.33 eV (29% of the mean size) in rev-vdW-DF2, 0.49 (43%) in r²SCAN+rVV10, 0.33 (29%) in optB88-vdW and 0.29 (25%) in RPBE. In rev-vdW-DF2, all of them were too strong. RPBE's error is mostly that of NH₃ and two alkanes, which it binds too weakly or not at all. In rev-vdW-DF2, 7 differences between them of over 0.2 eV (0.61 on average) were 25% off, and 100% had the right sign. So rev-vdW-DF2 missed our pass mark (0.2 eV and 25%, with differences under 50% off and 85% right in sign). Trends between faces are barely tested. No measured case had a halogen, a precursor or a large ligand, or was on Mo or a compound.", "That check is of clean faces. Among spectators only two values were checked, water's binding among O on Ru and CO's barrier to burning among O on Rh (with 0.44 of a layer, against the measured 0.5), and the mean absolute error was 0.18 eV (20% of the mean size) in rev-vdW-DF2, 0.33 (37%) in r²SCAN+rVV10, 0.18 (21%) in optB88-vdW and 0.27 (30%) in RPBE. These are too few for a pass.", "A lower arrangement may exist. A fragment that is no step's reactant has seldom had such a start.", "Of 161 random states and tops on covered faces, a search twice as long from another seed found one lower by over 0.1 eV for 29 (18%), by 1.12 eV at most, and only a higher one for 25. It found one for 1 of the 2 that had none.", "In 14 random cases with no spin in the narrower cells, VASP's r²SCAN+rVV10 gave the saddles' heights over their two ends within 0.008 eV of this program's on average (1.0% of their mean size), and 0.04 eV at worst."], "search": "The learned potential PET-MAD relaxed 66 starts, and then 32 changes to the lowest. Some were set aside, as it bonded to a spectator (5 starts); a spectator broke up (1 start). Another learned potential relaxed the lowest again. DFT relaxed 4 of the proposed structures.", "reaction": "0.5 H2(g) → H*", "its_energy_eV": {"covered": {"rev-vdW-DF2": -0.64, "r²SCAN+rVV10": -0.76, "optB88-vdW": -0.58, "RPBE": -0.49, "range": "0.27 eV, 44% of their mean size (0.18 eV without RPBE)", "signs": "agree"}, "clean": {"rev-vdW-DF2": -0.64, "r²SCAN+rVV10": -0.76, "optB88-vdW": -0.61, "RPBE": -0.53}}, "rise_from_the_clean_face_eV": {"rev-vdW-DF2": 0.0, "r²SCAN+rVV10": 0.0, "optB88-vdW": 0.03, "RPBE": 0.03, "range": "0.03 eV, of values near zero (0.03 eV without RPBE)", "signs": "too near zero to tell"}, "in_rev-vdW-DF2": {"bonded": "H to 3 Ru", "bonded_on_the_clean_face": "H to 2 Ru", "bonds_to_the_slab_Å": {"H1–Ru(s)": [1.87, 1.89, 1.99]}, "bader_charge_e": -0.28, "work_function_eV": {"the_layer_alone": 3.94, "with_it": 3.95}, "wavenumbers_cm-1": "521 905 1135", "to_the_nearest_spectators_Å": ["H1–H(l) 3.07", "H1–H(l) 3.56", "H1–H(l) 4.49"], "structure_Å": "H1 0.00 0.00 0.77; Ru(s) 1.04 0.55 -0.84; Ru(s) -1.48 0.75 -0.08; Ru(s) -0.17 -1.68 -0.08; H(l) 2.85 1.11 1.09; H(l) -1.39 2.85 2.38; H(l) -4.42 -0.71 1.05"}, "notes": ["Some of the clean face's values are from a cell of another width."], "run_times": ["a search for a fragment's layers with the learned potential PET-MAD (198 atoms): 7,000 s on 16 vCPUs (AMD EPYC).", "anneals by molecular dynamics, and relaxations with a learned potential, and not DFT (142 atoms): 116 s on one shared H100.", "relaxations with a learned potential, and not DFT, 2 runs (142 to 143 atoms): 2 to 4 s each on one shared H100.", "rev-vdW-DF2 relaxation of a slab in our DFT code, 8 runs (142 to 143 atoms): 336 to 1,212 s each on 16 vCPUs (AMD EPYC, Intel Xeon).", "rev-vdW-DF2 single point on a slab in our DFT code, with a search for lower electronic states, 4 runs (142 to 143 atoms): 294 to 941 s each on 16 vCPUs (AMD EPYC, Intel Xeon).", "a search for a fragment's poses with the learned potential PET-MAD (101 atoms): 103 s on 16 vCPUs (AMD EPYC).", "a search for a fragment's poses among spectators with the learned potential PET-MAD (143 atoms): 707 s on 16 vCPUs (AMD EPYC).", "r²SCAN+rVV10 single point on a slab in our DFT code, with a search for lower electronic states, 2 runs (142 to 143 atoms): 393 to 556 s each on 16 vCPUs (AMD EPYC).", "optB88-vdW single point on a slab in our DFT code, with a search for lower electronic states, 2 runs (142 to 143 atoms): 76 to 155 s each on 16 vCPUs (AMD EPYC, Intel Xeon).", "RPBE single point on a slab in our DFT code, with a search for lower electronic states, 2 runs (142 to 143 atoms): 63 to 73 s each on 16 vCPUs (AMD EPYC).", "rev-vdW-DF2 force constants of an adsorbate by finite differences in our DFT code (143 atoms): 449 s on 16 vCPUs (Intel Xeon)."]}